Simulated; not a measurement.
{"formula": "Ag2SnSe2S", "space_group": "Cmc2_1", "property": "point defect", "of": {"defect": "F on S's site"}, "method": {"name": "r²SCAN+rVV10 supercell at one k-point, searched from several starting structures in PBEsol, corrected for its size, and set against HSE06's band edges", "program": "VASP 6.6.1, with our DFT code for the band edges and the permittivity, and pydefect 0.10.1 for the correction", "known_error": "Twenty donors' levels were 0.15 eV from measured ones on average, but the seven deeper than 0.1 eV were 0.4 off and the worst 1.4; formation energies were 0.5 eV off for Schottky and Frenkel pairs, nearly all in halides, and a like calculation of neutral oxygen vacancies was 0.8 eV off."}, "notes": ["Charges from +1 to −1 were calculated, in a supercell of 48 atoms whose images lie 10.0 Å apart. There, at one mean-value k-point, away from Γ, VASP relaxed twelve defect structures with PBEsol, and then, with r²SCAN+rVV10, the best at each charge that the defect held. A relaxation stops, often at its first step in the second functional, once it is predicted to gain under 4 meV more in the first or 8 meV in the second, and that gain is counted. One that runs out of steps may have up to 50 meV left. The size correction (after Kumagai and Oba) uses a static permittivity of 10.4 to 13.2 by axis, from our DFT code's perturbation theory with r²SCAN. That functional gives this crystal a direct gap of only 0.35 eV, so the permittivity is a rough one, from a coarse k-mesh that avoids the points of high symmetry.", "F₂ is taken as no richer than at 1000 K and 1 bar, and all else is at 0 K.", "Only the nearest neighbours are listed, so longer bonds may be left out.", "The remaining notes are on the crystal's structure and ground state.", "r²SCAN+rVV10 puts Cu's and Ag's filled d levels too high, so such a compound's gap is typically 0.6 to 1.1 eV too narrow, and can close."], "caution": "Some of these results are doubtful; see the notes after them.", "structure": {"cell": {"a": 12.493, "b": 7.324, "c": 6.826}, "sites": [["Ag", "8b", 0.1465, 0.1598, 0], ["Sn", "4a", 0, 0.3315, 0.4779], ["Se", "8b", 0.1699, 0.178, 0.3801], ["S", "4a", 0, 0.3517, 0.8466]], "relaxed_in": "r²SCAN+rVV10", "starting_structure": "a calculated one from the Alexandria database"}, "values": {"host_band_gap_eV": 0.81, "stable_charges": [1, -1], "transition_levels": [{"charges": "+1/-1", "above_valence_band_eV": 0.32, "below_conduction_band_eV": 0.5}], "formation_energy_with_fermi_level_at_valence_band_top_eV": {"+1": 0.96, "0": 1.46, "-1": 1.59}, "formation_energy_with_fermi_level_in_mid_gap_eV": 1.19, "growth_for_these_energies": {"favours_the_defect": "most", "chemical_potentials_from_elements_at_0_K_eV": {"F": -3.24, "S": -0.31}, "in_equilibrium_with": ["the phases into which the crystal would decompose, in its place", "solid SnS₂ from the Materials Project", "solid SnSe₂ from the Materials Project", "solid Ag₈SnSe₆ from the Materials Project", "solid Sn₃F₈ from the Materials Project", "solid AgSnSe₂ from the Materials Project"]}, "capture_of_a_carrier": {"charge_before": 0, "captures": "hole", "zero_phonon_line_eV": 0.5, "relaxation_energy_eV": 0.24, "mean_phonon_energy_meV": 11, "huang_rhys_factor": 22.2, "classical_barrier_to_nonradiative_capture_eV": 0.07, "emission_peak_if_radiative_eV": null, "emission_width_at_300_K_eV": null}}, "ground_state": {"method": "r²SCAN+rVV10", "program": "our DFT code", "energy_above_hull_meV_per_atom": 39, "magnetic_order": "none"}, "notes_on_the_results": {"notes": ["Aligned by the mean electrostatic potential, HSE06's valence-band top lies 0.38 eV below r²SCAN+rVV10's, and its conduction-band bottom 0.22 eV above r²SCAN+rVV10's, whose gap is 0.22 eV with the supercell's settings. These values leave out spin–orbit coupling, which hardly changes the ground state's gap. Unless it is said below, a deep level stays put while those edges move, so its depth changes by that edge's shift.", "The level (+1/−1) takes more than one electron at once (negative U), and there the charge 0 lies 0.18 eV higher.", "At a charge of +1, it has 2 Sn at 2.13 to 2.20 Å, where S had 2 Sn at 2.49 to 2.52 Å and 2 Ag at 2.53 Å (of which 2 Ag are now 3.93 to 4.18 Å away), and lies 0.9 Å off the site, and 2 Ag atoms have moved 0.8 to 1.0 Å away from the defect's site. At a charge of −1, it has 2 Sn at 2.00 to 2.45 Å, where S had 2 Sn at 2.49 to 2.52 Å and 2 Ag at 2.53 Å (of which 2 Ag are now 2.96 to 3.04 Å away), and lies 1.2 Å off the site, and one Sn atom has moved 0.9 Å towards the defect's site.", "These energies put the crystal 39 meV per atom above its competing phases of other formulas, so it is taken as level with them, which narrows the chemical potentials' range or fixes them.", "At a charge of 0 the defect can capture a hole from the valence-band top, which frees 0.50 eV. The atoms then move, by 9.8 amu^½ Å in mass-weighted distance, and give 0.24 eV to phonons, so the emission peaks at 0.26 eV. By the forces that set off that motion, the phonons' mean energy is 11 meV, and so the Huang–Rhys factor is 22. That makes the band 0.12 eV wide at half its height in the cold, and 0.27 eV at 300 K. The two states' parabolas cross 0.07 eV up, which is the classical barrier to capture without light. Any error in HSE06's gap passes into these energies. This capture is at the level (+1/0), 0.50 eV above the valence-band top and 0.31 eV below the conduction-band bottom. That isn't among the levels above, since the state at a charge of 0 misses being stable by 0.18 eV where it comes nearest. In that state, with one unpaired electron and 54% of the atoms' spin on one Sn, one S and one Se, it has 2 Sn at 2.02 to 2.36 Å, where S had 2 Sn at 2.49 to 2.52 Å and 2 Ag at 2.53 Å (of which 2 Ag are now 3.75 to 4.14 Å away), and lies 0.9 Å off the site, and one Ag atom has moved 1.0 Å away from the defect's site. Stiff modes rule the phonons' mean energy, so the Huang–Rhys factor is a lower bound. By these energies so much of what the capture frees goes to phonons that it would hardly give light, so its peak and width are only for information. In our tests in GaN, this method's emission peaks were 0.15 to 0.9 eV too low."]}, "run_times": {"this_property": ["Our DFT code, r²SCAN single point, 2 runs (12 atoms): 26 s (36 k-points) and 39 s (120 k-points) on 4 vCPUs (Intel Xeon).", "Our DFT code, r²SCAN single point with band energies (12 atoms, 72 k-points, bands at 84 k-points): 13 s on 16 vCPUs (AMD EPYC).", "Our DFT code, r²SCAN single point with band energies, 2 runs (12 atoms): 22 s (64 k-points, bands at 4 k-points) and 36 s (72 k-points, bands at 8 k-points) on 4 vCPUs.", "Our DFT code, HSE06 single point with band energies, 2 runs (12 atoms, 60 k-points): 3.0 min (bands at 1 k-point) and 5.2 min (bands at 5 k-points) on 16 vCPUs (AMD EPYC).", "Our DFT code, HSE06 single point (12 atoms, 60 k-points): 1.9 min on 16 vCPUs (AMD EPYC).", "Our DFT code, r²SCAN DFPT permittivity and Born charges with their ground state (12 atoms, 36 k-points): 4.1 min on 16 vCPUs (AMD EPYC).", "Our DFT code, r²SCAN DFPT Γ-point phonons with their ground state (12 atoms, 36 k-points): 16 min on 16 vCPUs (AMD EPYC).", "pydefect, finite-size charge corrections, 12 runs: 2 to 4 s each on 4 vCPUs (Intel Xeon), summing to 28 s.", "Its runs, timed or not, include those on the perfect crystal, and any on an element, but not those behind its hull of competing phases."]}}